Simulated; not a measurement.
{"formula": "La3In2Sn", "space_group": "P-3m1", "property": "optical response and colour of a metal", "method": {"name": "r²SCAN", "program": "dft", "known_error": "In our tests on 21 metals, its reflectance near 633 nm missed the measured one by 4 percentage points in the median, but by 19 to 28 in copper, TiN and AuAl₂, and in an earlier test by 38 in VN."}, "notes": ["The spectrum is that of independent particles, without local fields or spin–orbit coupling. The free electrons' damping isn't calculated, but taken as 0.1 eV. The transitions between bands are smeared by 0.1 eV, and their lifetimes, which would smooth peaks and dips, are left out.", "A reflectance is a flat surface's at normal incidence, and the colour is that of its mirror reflection in daylight. They and ε are means over polarisations. The film is free-standing and has that mean ε, and the sunlight is AM1.5G. The sphere is far smaller than the wavelength, and a value for a range is a mean over photon energy.", "r²SCAN misplaces the f levels of La, so the transitions from or to them are unreliable.", "The lowest plasmon is taken as the first energy at which ε₁ rises through zero with an ε₂ under 2, or under 5 if that zero is sharp. The strongest peak of energy loss can lie far higher. Over 8 eV ε₁ often grazes zero, so the plasmon can be many eV wide, and another zero could have counted. Its energy hasn't been tested against measurement."], "values": {"unscreened_plasma_energy_of_free_electrons_eV": 3.0, "least_unscreened_plasma_energy_over_polarisations_eV": 2.94, "polarisation_of_plasmon_and_onset": "none, as they are those of the mean ε", "lowest_plasmon_eV": 11.74, "interband_onset_eV": null, "reflectance_percent": {"450 nm": 56, "550 nm": 57, "633 nm": 62, "650 nm": 63}, "permittivity_at_633_nm": {"ε1": -7.8, "ε2": 20}, "interband_ε2": {"0.5 eV": 44, "0.75 eV": 53, "1 eV": 39, "1.25 eV": 37, "1.5 eV": 35, "2 eV": 19, "3 eV": 11, "5 eV": 6.5}, "plasmonic_quality_−ε1/ε2_at_633_nm": 0.4, "colour_CIELAB": {"L*": 81, "a*": 3, "b*": 3, "C*": 4}, "sunlight_absorbed_by_an_opaque_piece_percent": 39, "daylight_through_a_10_nm_film_percent": 26, "width_of_hyperbolic_range_eV": 0.0, "absorption_of_a_small_sphere_in_water_um2_per_um3": {"400 to 700 nm": 18, "700 to 1350 nm": 4.1}, "mean_interband_ε2_from_800_to_2500_nm": 42}, "structure": {"cell": {"a": 5.587, "c": 6.883}, "sites": [["La", "1a", 0, 0, 0], ["La", "2d", "1/3", "2/3", 0.3612], ["In", "2d", "1/3", "2/3", 0.8609], ["Sn", "1b", 0, 0, 0.5]], "relaxed_in": "r²SCAN", "starting_structure": "a calculated one from the Alexandria database"}, "ground_state": {"method": "r²SCAN", "program": "dft", "energy_above_hull_meV_per_atom": 74, "magnetic_order": "none"}, "notes_on_the_results": {"notes": ["The free electrons' plasma energy is 3.00 eV (2.9 across c and 3.1 along c). The mean ε₁ first rises through zero at 0.37 eV, but with an ε₂ of 54 that is too damped to count as a plasmon. The lowest zero that is sharp, or has little loss, is the plasmon at 11.74 eV.", "Up to 8 eV, the mean ε₂ of the transitions between bands has local peaks of 54 at 0.7 eV and 7.2 at 5.6 eV. It is already over 1 at 0.3 eV, the lowest energy that is looked at, so no onset is given. A clear window, in which it stays under 1 just above the plasmon, is looked for only where the plasmon lies under 5 eV.", "At 633 nm, depending on the polarisation, it reflects 61% across c and 65% along c, a contrast of 5 points by the unrounded values.", "Between 0.5 and 5 eV, a small sphere of it in water absorbs with its most prominent peak at 4.40 eV, where its cross-section for each volume is 85 μm² per μm³ and ε is −2.2 + 5.1i. The sphere's plasmon needs ε₁ near −3.5 and a small ε₂.", "From 0.35 eV to 0.49 eV, ε₁ is negative for one polarisation and positive for another. But to count as hyperbolic it has to be larger in size than ε₂ in both, and no such range is 0.05 eV wide. Within that stretch it comes nearest at 0.38 eV, where ε is 9.8 + 49i across c and −13 + 61i along c."]}, "run_times": {"this_property": ["r²SCAN single point with independent-particle optics (6 atoms, 448 k-points, 125 bands, k·p interpolation between the k-points): 62 s on 4 vCPUs (AMD EPYC)."]}}